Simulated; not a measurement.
{"formula": "CaLaNi4Sn2", "space_group": "P-6m2", "property": "optical response and colour of a metal", "method": {"name": "r²SCAN", "program": "dft", "known_error": "In our tests on 21 metals, its reflectance near 633 nm missed the measured one by 4 percentage points in the median, but by 19 to 28 in copper, TiN and AuAl₂, and in an earlier test by 38 in VN."}, "notes": ["The spectrum is that of independent particles, without local fields or spin–orbit coupling. The free electrons' damping isn't calculated, but taken as 0.1 eV. The transitions between bands are smeared by 0.1 eV, and their lifetimes, which would smooth peaks and dips, are left out.", "A reflectance is a flat surface's at normal incidence, and the colour is that of its mirror reflection in daylight. They and ε are means over polarisations. The film is free-standing and has that mean ε, and the sunlight is AM1.5G. The sphere is far smaller than the wavelength, and a value for a range is a mean over photon energy.", "r²SCAN misplaces the f levels of La, so the transitions from or to them are unreliable.", "The lowest plasmon is taken as the first energy at which ε₁ rises through zero with an ε₂ under 2, or under 5 if that zero is sharp. The strongest peak of energy loss can lie far higher. Over 8 eV ε₁ often grazes zero, so the plasmon can be many eV wide, and another zero could have counted. Its energy hasn't been tested against measurement."], "values": {"unscreened_plasma_energy_of_free_electrons_eV": 4.83, "least_unscreened_plasma_energy_over_polarisations_eV": 2.71, "polarisation_of_plasmon_and_onset": "across c", "lowest_plasmon_eV": 12.41, "interband_onset_eV": null, "reflectance_percent": {"450 nm": 43, "550 nm": 47, "633 nm": 48, "650 nm": 49}, "permittivity_at_633_nm": {"ε1": -0.39, "ε2": 11}, "interband_ε2": {"0.5 eV": 33, "0.75 eV": 29, "1 eV": 13, "1.25 eV": 12, "1.5 eV": 14, "2 eV": 11, "3 eV": 7.7, "5 eV": 6.4}, "plasmonic_quality_−ε1/ε2_at_633_nm": 0.04, "colour_CIELAB": {"L*": 74, "a*": -3, "b*": 4, "C*": 5}, "sunlight_absorbed_by_an_opaque_piece_percent": 43, "daylight_through_a_10_nm_film_percent": 35, "width_of_hyperbolic_range_eV": 0.0, "absorption_of_a_small_sphere_in_water_um2_per_um3": {"400 to 700 nm": 25, "700 to 1350 nm": 8.2}, "mean_interband_ε2_from_800_to_2500_nm": 19}, "structure": {"cell": {"a": 4.353, "c": 9.687}, "sites": [["Ca", "1a", 0, 0, 0], ["La", "1d", "1/3", "2/3", 0.5], ["Ni", "2g", 0, 0, 0.2938], ["Ni", "2h", "1/3", "2/3", 0.2112], ["Sn", "2i", "2/3", "1/3", 0.2414]], "relaxed_in": "r²SCAN", "starting_structure": "a calculated one from the Open Quantum Materials Database"}, "ground_state": {"method": "r²SCAN", "program": "dft", "energy_above_hull_meV_per_atom": 62, "magnetic_order": "none"}, "notes_on_the_results": {"notes": ["The free electrons' plasma energy is 4.83 eV (5.6 across c and 2.7 along c). The plasmon is given for light polarised across c, where the crystal conducts best. That polarisation's ε₁ first rises through zero at 3.47 eV, but with an ε₂ of 6.2 that is too damped to count as a plasmon. The lowest zero that is sharp, or has little loss, is the plasmon at 12.41 eV.", "Up to 8 eV, the mean ε₂ of the transitions between bands has a local peak of 8.9 at 4.2 eV. For light polarised across c, the ε₂ of the transitions between bands is already over 1 at 0.3 eV, the lowest energy that is looked at, so no onset is given. A clear window, in which it stays under 1 just above the plasmon, is looked for only where the plasmon lies under 5 eV.", "At 633 nm, by axis, ε is −3.1 + 9.6i across c and 5.0 + 14i along c. Depending on the polarisation, it reflects 50% across c and 44% along c, a contrast of 6 points.", "Between 0.5 and 5 eV, a small sphere of it in water absorbs with its most prominent peak at 3.44 eV, where its cross-section for each volume is 41 μm² per μm³ and ε is −0.18 + 6.3i for the polarisation that absorbs most. By 5 eV that cross-section has risen further, to 62. The sphere's plasmon needs ε₁ near −3.5 and a small ε₂.", "From 4.31 eV to 6.12 eV, ε₁ is negative for one polarisation and positive for another, and that is the widest of several such stretches. But to count as hyperbolic it has to be larger in size than ε₂ in both, and no such range is 0.05 eV wide. Within that stretch it comes nearest at 5.39 eV, where ε is −1.6 + 5.3i across c and 2.2 + 7.4i along c."]}, "run_times": {"this_property": ["r²SCAN single point with independent-particle optics (8 atoms, 500 k-points, 146 bands, k·p interpolation between the k-points): 1.8 min on 4 vCPUs (AMD EPYC)."]}}